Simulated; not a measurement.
{"series": "Ions by the loss of Br from GeClₙBr, in the gas", "what_changes": "the number of Cl ligands, n", "about": "These values are gathered from the members' own records, and the series may have further members that aren't given here. A pair of members is compared in the methods that have both. The methods disagree on it if two put it in opposite orders, each by more than any stated margin, and it's otherwise too close to tell if one is within that margin. Signs are counted likewise. A percentage is null where the mean size is within the margin. Agreement between methods doesn't show that they're right.", "quantities": [{"quantity": "the threshold at 0 K of dissociative attachment, with the electron on what is lost, in eV", "methods_and_checks": ["A threshold is the least energy that an electron has to bring for the parts at rest, with no barrier or resonance calculated, and a negative one means that the step gives out energy. Single points in PySCF, in a triple-zeta basis with diffuse functions (quadruple zeta for CCSD(T)), on ωB97X-D3(BJ) structures, with a shared spin–orbit shift and, unless the value is vertical, zero-point energy. A member may never have been made. Each ion has the lowest form that any start reached. Other isomers weren't searched for, and may lie lower. Thresholds of attachment aren't checked against measurements."], "members": [{"member": "e⁻ + GeBr → Ge + Br⁻", "note": "One determinant may give only part of the spin–orbit lowering of the free Ge, so thresholds that produce it may be too high.", "ωB97M-V": 0.2, "PBE0-D3(BJ)": 0.31, "r²SCAN-D4": 0.33, "B2GP-PLYP-D3(BJ)": 0.28, "CCSD(T)": 0.15}, {"member": "e⁻ + GeClBr → GeCl + Br⁻", "ωB97M-V": 0.15, "PBE0-D3(BJ)": 0.24, "r²SCAN-D4": 0.23, "B2GP-PLYP-D3(BJ)": 0.23, "CCSD(T)": 0.15}, {"member": "e⁻ + GeCl2Br → GeCl2 + Br⁻", "ωB97M-V": -1.97, "PBE0-D3(BJ)": -1.75, "r²SCAN-D4": -1.71, "B2GP-PLYP-D3(BJ)": -1.84, "CCSD(T)": -1.94}, {"member": "e⁻ + GeCl3Br → GeCl3 + Br⁻", "ωB97M-V": -0.14, "PBE0-D3(BJ)": -0.11, "r²SCAN-D4": -0.2, "B2GP-PLYP-D3(BJ)": -0.04, "CCSD(T)": -0.04}], "agreement": {"margin": 0.05, "all methods": {"on_each_member's_sign": {"agree": 3, "disagree": 0, "too_close_to_tell": 1}, "on_each_pair's_order": {"agree": 5, "disagree": 0, "too_close_to_tell": 1}}, "PBE0-D3(BJ) against ωB97M-V": {"on_each_member's_sign": {"agree": 4, "disagree": 0}, "on_each_pair's_order": {"agree": 5, "disagree": 0, "too_close_to_tell": 1}, "mean_difference": 0.112, "mean_absolute_difference_as_percent_of_the_mean_size": 18.3, "mean_absolute_difference_in_changes_between_members_as_percent_of_their_mean_size": 8.7}, "r²SCAN-D4 against ωB97M-V": {"on_each_member's_sign": {"agree": 4, "disagree": 0}, "on_each_pair's_order": {"agree": 5, "disagree": 0, "too_close_to_tell": 1}, "mean_difference": 0.103, "mean_absolute_difference_as_percent_of_the_mean_size": 21.5, "mean_absolute_difference_in_changes_between_members_as_percent_of_their_mean_size": 14.9}, "B2GP-PLYP-D3(BJ) against ωB97M-V": {"on_each_member's_sign": {"agree": 3, "disagree": 0, "too_close_to_tell": 1}, "on_each_pair's_order": {"agree": 5, "disagree": 0, "too_close_to_tell": 1}, "mean_difference": 0.0975, "mean_absolute_difference_as_percent_of_the_mean_size": 15.9, "mean_absolute_difference_in_changes_between_members_as_percent_of_their_mean_size": 2.5}, "CCSD(T) against ωB97M-V": {"on_each_member's_sign": {"agree": 3, "disagree": 0, "too_close_to_tell": 1}, "on_each_pair's_order": {"agree": 5, "disagree": 0, "too_close_to_tell": 1}, "mean_difference": 0.02, "mean_absolute_difference_as_percent_of_the_mean_size": 7.3, "mean_absolute_difference_in_changes_between_members_as_percent_of_their_mean_size": 7.1}}}, {"quantity": "the threshold at 0 K of dissociative ionisation, in eV", "methods_and_checks": ["A threshold is the least energy that an electron has to bring for the parts at rest, with no barrier or resonance calculated, and a negative one means that the step gives out energy. Single points in PySCF, in a triple-zeta basis with diffuse functions (quadruple zeta for CCSD(T)), on ωB97X-D3(BJ) structures, with a shared spin–orbit shift and, unless the value is vertical, zero-point energy. A member may never have been made. Each ion has the lowest form that any start reached. Other isomers weren't searched for, and may lie lower. The check that follows covers only the members that are marked as within it. On 16 measured thresholds of dissociative ionisation (of halomethanes, three hydrides and three carbonyls), ωB97M-V is off by a mean of 0.25 eV (2.1%), which passes the limit of 3% that was set beforehand, as do its trends."], "members": [{"member": "e⁻ + GeBr → Ge⁺ + Br + 2 e⁻", "ωB97M-V": 11.08, "PBE0-D3(BJ)": 11.4, "r²SCAN-D4": 11.61, "B2GP-PLYP-D3(BJ)": 11.23, "CCSD(T)": 11.21}, {"member": "e⁻ + GeClBr → GeCl⁺ + Br + 2 e⁻", "ωB97M-V": 10.69, "PBE0-D3(BJ)": 10.92, "r²SCAN-D4": 11.04, "B2GP-PLYP-D3(BJ)": 10.81, "CCSD(T)": 10.78}, {"member": "e⁻ + GeCl2Br → GeCl2⁺ + Br + 2 e⁻", "ωB97M-V": 11.39, "PBE0-D3(BJ)": 11.54, "r²SCAN-D4": 11.61, "B2GP-PLYP-D3(BJ)": 11.48, "CCSD(T)": 11.48}, {"member": "e⁻ + GeCl3Br → GeCl3⁺ + Br + 2 e⁻", "ωB97M-V": 11.58, "PBE0-D3(BJ)": 11.68, "r²SCAN-D4": 11.72, "B2GP-PLYP-D3(BJ)": 11.65, "CCSD(T)": 11.66}], "agreement": {"margin": 0.05, "all methods": {"on_each_member's_sign": {"agree": 4, "disagree": 0}, "on_each_pair's_order": {"agree": 5, "disagree": 0, "too_close_to_tell": 1}}, "PBE0-D3(BJ) against ωB97M-V": {"on_each_member's_sign": {"agree": 4, "disagree": 0}, "on_each_pair's_order": {"agree": 6, "disagree": 0}, "mean_difference": 0.2, "mean_absolute_difference_as_percent_of_the_mean_size": 1.8, "mean_absolute_difference_in_changes_between_members_as_percent_of_their_mean_size": 24.8}, "r²SCAN-D4 against ωB97M-V": {"on_each_member's_sign": {"agree": 4, "disagree": 0}, "on_each_pair's_order": {"agree": 5, "disagree": 0, "too_close_to_tell": 1}, "mean_difference": 0.31, "mean_absolute_difference_as_percent_of_the_mean_size": 2.8, "mean_absolute_difference_in_changes_between_members_as_percent_of_their_mean_size": 43.6}, "B2GP-PLYP-D3(BJ) against ωB97M-V": {"on_each_member's_sign": {"agree": 4, "disagree": 0}, "on_each_pair's_order": {"agree": 6, "disagree": 0}, "mean_difference": 0.108, "mean_absolute_difference_as_percent_of_the_mean_size": 1.0, "mean_absolute_difference_in_changes_between_members_as_percent_of_their_mean_size": 9.1}, "CCSD(T) against ωB97M-V": {"on_each_member's_sign": {"agree": 4, "disagree": 0}, "on_each_pair's_order": {"agree": 6, "disagree": 0}, "mean_difference": 0.0975, "mean_absolute_difference_as_percent_of_the_mean_size": 0.9, "mean_absolute_difference_in_changes_between_members_as_percent_of_their_mean_size": 5.0}}}, {"quantity": "the threshold at 0 K of dissociative attachment, with the electron on what remains, in eV", "methods_and_checks": ["A threshold is the least energy that an electron has to bring for the parts at rest, with no barrier or resonance calculated, and a negative one means that the step gives out energy. Single points in PySCF, in a triple-zeta basis with diffuse functions (quadruple zeta for CCSD(T)), on ωB97X-D3(BJ) structures, with a shared spin–orbit shift and, unless the value is vertical, zero-point energy. A member may never have been made. Each ion has the lowest form that any start reached. Other isomers weren't searched for, and may lie lower. Thresholds of attachment aren't checked against measurements."], "members": [{"member": "e⁻ + GeBr → Ge⁻ + Br", "ωB97M-V": 2.27, "PBE0-D3(BJ)": 2.26, "r²SCAN-D4": 2.22, "B2GP-PLYP-D3(BJ)": 2.35, "CCSD(T)": 2.14}, {"member": "e⁻ + GeClBr → GeCl⁻ + Br", "ωB97M-V": 2.16, "PBE0-D3(BJ)": 2.18, "r²SCAN-D4": 2.16, "B2GP-PLYP-D3(BJ)": 2.23, "CCSD(T)": 2.11}, {"member": "e⁻ + GeCl2Br → GeCl2⁻ + Br", "ωB97M-V": -0.16, "PBE0-D3(BJ)": 0.03, "r²SCAN-D4": 0.09, "B2GP-PLYP-D3(BJ)": -0.03, "CCSD(T)": -0.12}, {"member": "e⁻ + GeCl3Br → GeCl3⁻ + Br", "ωB97M-V": -0.78, "PBE0-D3(BJ)": -0.59, "r²SCAN-D4": -0.59, "B2GP-PLYP-D3(BJ)": -0.61, "CCSD(T)": -0.62}], "agreement": {"margin": 0.05, "all methods": {"on_each_member's_sign": {"agree": 3, "disagree": 1}, "on_each_pair's_order": {"agree": 5, "disagree": 0, "too_close_to_tell": 1}}, "PBE0-D3(BJ) against ωB97M-V": {"on_each_member's_sign": {"agree": 3, "disagree": 0, "too_close_to_tell": 1}, "on_each_pair's_order": {"agree": 6, "disagree": 0}, "mean_difference": 0.0975, "mean_absolute_difference_as_percent_of_the_mean_size": 7.6, "mean_absolute_difference_in_changes_between_members_as_percent_of_their_mean_size": 6.7}, "r²SCAN-D4 against ωB97M-V": {"on_each_member's_sign": {"agree": 3, "disagree": 1}, "on_each_pair's_order": {"agree": 6, "disagree": 0}, "mean_difference": 0.0975, "mean_absolute_difference_as_percent_of_the_mean_size": 9.1, "mean_absolute_difference_in_changes_between_members_as_percent_of_their_mean_size": 9.5}, "B2GP-PLYP-D3(BJ) against ωB97M-V": {"on_each_member's_sign": {"agree": 3, "disagree": 0, "too_close_to_tell": 1}, "on_each_pair's_order": {"agree": 6, "disagree": 0}, "mean_difference": 0.112, "mean_absolute_difference_as_percent_of_the_mean_size": 8.4, "mean_absolute_difference_in_changes_between_members_as_percent_of_their_mean_size": 3.1}, "CCSD(T) against ωB97M-V": {"on_each_member's_sign": {"agree": 4, "disagree": 0}, "on_each_pair's_order": {"agree": 5, "disagree": 0, "too_close_to_tell": 1}, "mean_difference": 0.005, "mean_absolute_difference_as_percent_of_the_mean_size": 7.1, "mean_absolute_difference_in_changes_between_members_as_percent_of_their_mean_size": 8.4}}}]}